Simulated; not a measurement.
{"subject": "Segregation of Zr to the coincidence interface of Cu(111) with bcc Ta(110)", "series": ["Guests at the coincidence interface of Cu(111) with bcc Ta(110), in which the guest changes", "Zr at the interfaces of Cu (fcc), in which the other material or the faces that meet changes"], "method": "Plane-wave PAW r²SCAN, at a cutoff of 450 eV, with no spin–orbit coupling, zero-point energy or entropy. The periodic cell has 138 sites and one guest for every 0.78 nm² of the interface, 8.8 Å from its images. Its size is fixed, and its second interface, whose atoms are held, is 14.7 Å away across the Cu. The learned potential PET-MAD proposed forms at the interface from 43 starts. r²SCAN relaxed 7 of those forms, mostly the likeliest to be lowest. The perfect crystal, in a cell of 108 sites, was searched likewise. The starts had the guest both on sites and in holes, and an atom that it replaces goes to the perfect crystal. A guest beside a vacancy wasn't tried, and a large one may lie lower there. Nor was it tried on the sites of the Ta or inside that, where it may lie lower. Relaxations ran to 0.015 eV/Å, looser than the program's default, on 5 k-points with a Gaussian smearing of 0.25 eV. Each energy is a single point on 31 k-points, at a smearing of 0.15 eV, with a search for lower electronic states, extrapolated to no smearing. In those the program solves a few k-points and interpolates to the rest, which isn't its default, and the search's trials take a coarser mesh. The other cells' meshes are about as dense. The other methods are such single points on r²SCAN's lowest structures, scaled to their own volume of Cu: PBEsol (360 eV, lengths × 0.9964) and RPBE (360 eV, lengths × 1.0269). Neighbours are an element's atoms up to 1.25 times as far as its nearest. A segregation energy is a form's energy less that of the guest's lowest form in the perfect crystal, so a negative one means that the interface binds it. Whether the guest would dissolve or precipitate isn't tested.", "known_errors": "In our tests on 6 cases at interfaces, twice the area moved the lowest segregation energy by 0.04 eV on average (8% of the mean size, and at most 0.11 eV), and the change in the work of separation by 0.07 eV on average (8% of the mean size, and at most 0.18 eV). Harder searches on other potentials found a form over 0.05 eV lower, in the bulk or at the interface, in none of 20 random cases, and on the faces in 4 of 20. None of those tests had a compound wire or SiO2. ", "lab_check": "Too few measurements could be compared to pass or fail our segregation energies at interfaces. Against the only one, a loosely measured enthalpy at Al's interface with Al₂O₃, r²SCAN bound the guest too weakly, by 57% of the measured size.", "clean_interface": {"method": "r²SCAN", "surface_cells_of_wire_and_partner": [14, 10], "angle_between_their_shortest_lattice_vectors_deg": 10.2, "wire_strain_percent": 0, "partner_principal_strains_percent": [3.1, -2.7], "wire_thickness_A": 14.7, "partner_thickness_A": 9.2, "wire_atoms_in_a_full_layer": 14, "wire_atoms_added_at_the_interface": 0, "wires_outer_layers": [{"atoms": 14, "spacing_from_the_partners_first_layer_A": 2.31}], "pairs_across_the_interface": {"Cu-Ta": {"shortest_A": 2.53, "within_3.62_A": {"pairs_per_nm2": 58.1, "mean_A": 2.99}}}, "work_of_separation_J_m2": 3.49, "work_of_parting_one_layer_within_the_wire_J_m2": 3.08, "found_by": "learned potentials' searches over translations and the number of the wire's atoms, with the lowest forms relaxed in r²SCAN. The orientation and termination were chosen, and the interface was kept sharp."}, "in_the_perfect_crystal": [{"form": "in place of Cu", "r²SCAN": {"site_without_the_guest": {"neighbours": "12 Cu at a mean 2.53 Å", "Voronoi_volume_A3": 11.4}, "guest_to_neighbours_A": {"Cu": [2.63, 2.63, 2.63, 2.63, 2.63, 2.63, 2.63, 2.63, 2.63, 2.63, 2.63, 2.63]}, "guest_Voronoi_volume_A3": 12.9, "largest_move_of_the_host_A": 0.11, "guest_Bader_charge_e": 1.51}}], "at_the_interface": [{"form": "in place of Cu, 3.1 Å from the plane", "such_places_per_nm2": 1.29, "r²SCAN": {"site_without_the_guest": {"neighbours": "12 Cu at a mean 2.56 Å", "Voronoi_volume_A3": 11.8}, "guest_to_neighbours_A": {"Cu": [2.6, 2.61, 2.62, 2.63, 2.64, 2.64, 2.65, 2.72, 2.72, 2.72, 2.73, 2.76]}, "guest_Voronoi_volume_A3": 13.4, "largest_move_of_the_host_A": 0.19, "guest_Bader_charge_e": 1.51, "segregation_energy_eV": -0.43}}, {"form": "in place of Cu, 3.2 Å from the plane", "such_places_per_nm2": 1.29, "r²SCAN": {"site_without_the_guest": {"neighbours": "12 Cu at a mean 2.56 Å", "Voronoi_volume_A3": 11.8}, "guest_to_neighbours_A": {"Cu": [2.61, 2.62, 2.63, 2.63, 2.63, 2.64, 2.65, 2.7, 2.71, 2.73, 2.74, 2.76]}, "guest_Voronoi_volume_A3": 13.4, "largest_move_of_the_host_A": 0.29, "guest_Bader_charge_e": 1.51, "segregation_energy_eV": -0.42}}, {"form": "in place of Cu, 1.0 Å from the plane", "such_places_per_nm2": 1.29, "r²SCAN": {"site_without_the_guest": {"neighbours": "9 Cu at a mean 2.60 Å and 4 Ta at a mean 2.97 Å", "Voronoi_volume_A3": 13.2}, "guest_to_neighbours_A": {"Cu": [2.62, 2.62, 2.62, 2.63, 2.65, 2.67, 2.76, 2.76, 2.76], "Ta": [2.76, 3.17, 3.23, 3.29]}, "guest_Voronoi_volume_A3": 14.7, "largest_move_of_the_host_A": 0.22, "guest_Bader_charge_e": 1.35, "segregation_energy_eV": -0.37}}, {"form": "in place of Cu, 1.0 Å from the plane (the roomiest site)", "such_places_per_nm2": 1.29, "r²SCAN": {"site_without_the_guest": {"neighbours": "9 Cu at a mean 2.60 Å and 4 Ta at a mean 2.98 Å", "Voronoi_volume_A3": 13.2}, "guest_to_neighbours_A": {"Cu": [2.61, 2.61, 2.62, 2.64, 2.67, 2.7, 2.72, 2.74, 2.76], "Ta": [2.78, 3.16, 3.21, 3.32]}, "guest_Voronoi_volume_A3": 14.7, "largest_move_of_the_host_A": 0.21, "guest_Bader_charge_e": 1.35, "segregation_energy_eV": -0.34}}, {"form": "in place of Cu, 1.0 Å from the plane", "such_places_per_nm2": 1.29, "r²SCAN": {"site_without_the_guest": {"neighbours": "9 Cu at a mean 2.58 Å and 3 Ta at a mean 2.84 Å", "Voronoi_volume_A3": 12.9}, "guest_to_neighbours_A": {"Cu": [2.61, 2.62, 2.62, 2.62, 2.63, 2.65, 2.73, 2.78, 2.8], "Ta": [2.8, 3.06, 3.19, 3.47]}, "guest_Voronoi_volume_A3": 14.6, "largest_move_of_the_host_A": 0.32, "guest_Bader_charge_e": 1.35, "segregation_energy_eV": -0.3}}, {"form": "in place of Cu, 1.0 Å from the plane", "such_places_per_nm2": 1.29, "r²SCAN": {"site_without_the_guest": {"neighbours": "9 Cu at a mean 2.58 Å and 3 Ta at a mean 2.84 Å", "Voronoi_volume_A3": 13.0}, "guest_to_neighbours_A": {"Cu": [2.61, 2.61, 2.62, 2.62, 2.65, 2.69, 2.7, 2.78, 2.78], "Ta": [2.81, 3.03, 3.18, 3.51]}, "guest_Voronoi_volume_A3": 14.6, "largest_move_of_the_host_A": 0.29, "guest_Bader_charge_e": 1.34, "segregation_energy_eV": -0.29}}, {"form": "in place of Cu, 3.4 Å from the plane (the tightest site)", "such_places_per_nm2": 1.29, "r²SCAN": {"site_without_the_guest": {"neighbours": "12 Cu at a mean 2.52 Å", "Voronoi_volume_A3": 11.2}, "guest_to_neighbours_A": {"Cu": [2.6, 2.61, 2.62, 2.62, 2.62, 2.62, 2.62, 2.62, 2.63, 2.63, 2.64, 2.67]}, "guest_Voronoi_volume_A3": 12.8, "largest_move_of_the_host_A": 0.34, "guest_Bader_charge_e": 1.48, "segregation_energy_eV": 0.04}}], "lowest_form": {"segregation_energy_eV": {"r²SCAN": -0.43, "PBEsol": -0.43, "RPBE": -0.48}, "agreement": "The methods agree on the sign. In r²SCAN, PBEsol and RPBE the interface binds the guest. They span 0.05 eV, or 10% of the largest."}, "cohesion": {"method": "The cell is parted between its two materials by 13 Å of vacuum, with a dipole correction, and relaxed. The change in the work of separation is the guest's energy on the faces less that in its lowest form at the interface (Rice and Wang's measure), so a positive one strengthens it and a negative one embrittles it. This is ideal brittle parting, with no plasticity, and it matters only as far as the guest gathers there. r²SCAN relaxed 3 of the potential's forms on the faces. The two materials stay joined at the cell's second interface.", "lab_check": "This sort missed its lab check, of the sign of a guest's effect on adhesion. With the guest in the lowest form that counted on either face, r²SCAN (in some cases r²SCAN+rVV10) had the right sign in 12 of 13 cases where it lowers a measured adhesion, and in 6 of 11 where it raises one (3 of 11 before we found values on oxides' faces unsound, and stopped counting them). With the guest kept on the wire's face those were 9 of 13 and 9 of 11. Most of the measurements are loose, and a bare face can be far more reactive than a real one.", "doubts": ["Some of these results are doubtful; see the notes after them."], "with_the_guest_on_the_face_of_the_wire": {"form": "in place of Cu, 0.4 Å beyond the outermost plane of the face of Cu", "r²SCAN": {"site_without_the_guest": {"neighbours": "9 Cu at a mean 2.52 Å"}, "guest_off_that_site_A": 0.45, "guest_to_neighbours_A": {"Cu": [2.64, 2.64, 2.64, 2.65, 2.65, 2.65, 2.83, 2.84, 2.84]}, "largest_move_of_the_host_A": 0.13, "guest_Bader_charge_e": 1.45, "change_in_work_function_eV": -0.36, "segregation_energy_eV": -0.35}, "change_in_work_of_separation_eV_per_guest": {"r²SCAN": 0.08, "PBEsol": 0.14, "RPBE": 0.26}, "at_this_coverage": {"r²SCAN": {"J_m2": 0.02, "percent_of_the_clean_work": 0.5}}, "agreement": "The methods agree on the sign. In r²SCAN, PBEsol and RPBE it raises the work of separation of the interface. They span 0.18 eV, or 69% of the largest.", "on_another_form": "In RPBE the change is that of another of r²SCAN's forms there, which lies lower in that method."}, "with_the_guest_on_the_face_of_the_other_material": {"form": "added, 2.0 Å beyond the outermost plane of the face of Ta", "r²SCAN": {"guest_to_neighbours_A": {"Ta": [2.73, 2.73, 3.04, 3.05]}, "largest_move_of_the_host_A": 0.08, "guest_Bader_charge_e": 0.48, "change_in_work_function_eV": -1.07, "segregation_energy_eV": 0.12}, "change_in_work_of_separation_eV_per_guest": {"r²SCAN": 0.55, "PBEsol": 0.77}, "at_this_coverage": {"r²SCAN": {"J_m2": 0.11, "percent_of_the_clean_work": 3.3}}}, "notes_on_the_results": {"doubts": ["The clean Cu parts more easily within itself, so this isn't where the joint would break, and its own atoms may also gain by staying on the other face."]}}, "structure": {"about": "The lowest form at the interface, relaxed in r²SCAN, in Å, from the guest outwards. The interface is normal to z.", "cell": [[7.585, 4.379, 0.0], [-2.528, 8.758, 0.0], [0.913, 1.747, 23.986]], "atoms": "Zr 0.00 0.00 0.00; Cu -1.33 -2.24 -0.13; Cu 1.35 -2.22 -0.27; Cu 1.31 2.26 -0.16; Cu -1.30 2.27 -0.30; Cu -0.22 1.45 2.19; Cu -2.63 0.03 -0.19; Cu 2.64 0.03 -0.14; Cu -1.47 -0.84 2.13; Cu -0.01 -1.46 -2.29; Cu 1.28 0.77 -2.28; Cu 1.56 -0.65 2.14; Cu -1.29 0.77 -2.31; Cu 0.19 -2.74 1.91; Cu -2.60 1.57 1.77; Cu 2.56 1.55 1.98; Cu -2.53 -1.42 -2.24; Cu 2.52 -1.40 -2.30; Cu 0.02 2.93 -2.34; Cu 1.12 3.58 1.96; Cu -1.28 3.75 1.63; Cu 0.00 -4.28 -0.32; Cu 2.64 -2.97 1.66; Ta 0.11 -0.84 4.27; Cu -3.79 -2.16 -0.15; Cu 0.04 4.36 -0.35; Cu -3.89 -0.65 1.93; Cu -2.55 -3.02 1.97; Cu 3.84 -2.17 -0.33; Cu -3.80 2.27 -0.28; Cu 3.96 -0.84 1.83; Cu -1.27 -3.60 -2.32; Cu 3.79 0.78 -2.26; Cu 1.28 -3.62 -2.36; Cu -3.80 0.78 -2.30; Cu 2.53 2.96 -2.27; Cu -2.52 2.97 -2.35; Cu 1.24 -0.68 -4.33; Cu -1.29 -0.68 -4.34; Cu -0.01 1.51 -4.37; Ta 1.19 1.79 4.29; Ta -2.14 0.89 4.22; Cu -2.49 -4.38 -0.24; Cu 2.49 4.43 -0.22; Cu 2.51 1.52 -4.34; Cu -0.01 -2.88 -4.38; Cu -2.54 1.53 -4.39; Ta 3.42 0.05 4.22; Ta 2.38 -2.57 4.16; Cu -1.14 -4.99 1.84; Ta -0.93 -3.45 4.19; Ta -1.12 3.53 4.15; Ta -3.19 -1.72 4.26; Cu -2.55 -2.87 -4.33; Cu -3.80 -0.67 -4.33; Cu 3.78 -0.67 -4.35; Cu 1.28 5.16 -2.36; Cu 2.54 -2.86 -4.39; Cu 1.27 3.71 -4.40; Cu -1.25 3.70 -4.41; Cu -0.03 0.05 -6.40; Ta 2.16 4.43 4.21; Cu 2.54 5.82 1.85; Ta -4.42 2.68 4.16; Ta -0.50 1.35 6.53; Cu -2.52 -5.78 -2.35; Ta 1.77 -0.42 6.53; Cu -1.26 -5.05 -4.40; Cu 2.49 0.05 -6.37; Ta -1.52 -1.28 6.54; Cu -1.29 -2.14 -6.38; Cu -5.04 1.53 -4.41; Cu 1.25 -2.14 -6.40; Cu -2.55 0.09 -6.39; Cu 1.25 2.26 -6.44; Cu -1.27 2.27 -6.46; Ta 0.76 -3.04 6.46; Ta 2.78 2.23 6.55; Ta -3.79 0.47 6.50; Ta 0.51 3.98 6.48; Ta -2.77 3.09 6.45; Cu -3.83 -2.12 -6.37; Cu 3.80 -2.13 -6.45; Cu 0.01 -4.32 -6.47; Cu 0.01 4.45 -6.48; Cu -3.79 2.28 -6.50; Ta 4.05 -2.15 6.46; Ta -2.52 -3.91 6.50; Cu -2.54 -4.33 -6.40; Cu 2.53 4.46 -6.47; Cu -0.02 -1.44 -8.40; Cu 1.26 0.78 -8.45; Cu -1.29 0.83 -8.45; Cu -2.57 -1.36 -8.36; Ta 0.13 -0.84 8.84; Cu 2.49 -1.40 -8.45; Cu -0.01 2.99 -8.54; Ta 1.14 1.79 8.85; Ta -2.14 0.90 8.83; Cu -1.30 -3.62 -8.46; Cu 1.24 -3.58 -8.55; Cu 2.53 3.02 -8.50; Cu -3.79 0.85 -8.58; Ta 3.42 0.02 8.82; Ta 2.40 -2.60 8.77; Cu -2.54 3.02 -8.62; Ta -0.87 -3.47 8.79; Ta -1.14 3.53 8.77; Ta -3.15 -1.73 8.86; Cu -3.85 -3.58 -8.36; Cu 1.24 5.17 -8.56; Ta 2.16 4.41 8.81; Ta -4.41 2.66 8.77; Cu -1.27 -0.72 -10.33; Cu 0.07 1.43 -10.51; Cu 1.16 -0.72 -10.53; Cu -2.57 -5.78 -8.54; Cu 2.54 1.59 -10.53; Cu -2.64 -2.79 -10.32; Cu -0.19 -2.95 -10.62; Cu -2.36 1.63 -10.71; Cu 3.64 -0.54 -10.48; Cu 2.47 -2.74 -10.62; Ta -0.51 1.37 11.15; Ta 1.80 -0.42 11.10; Cu -3.66 -0.55 -10.64; Cu 1.28 3.64 -10.63; Ta -1.48 -1.31 11.16; Cu -1.18 3.83 -10.70; Ta 0.78 -3.05 11.05; Ta 2.78 2.20 11.13; Ta -3.81 0.45 11.09; Ta 0.50 4.00 11.08; Ta -2.79 3.09 11.05; Cu -1.48 -5.11 -10.71; Cu -5.17 1.46 -10.70; Ta 4.06 -2.16 11.07; Ta -2.50 -3.94 11.10"}, "run_times": ["relaxations with the learned potential PET-MAD, which propose the guest's sites, 3 runs (108 to 138 atoms): 88 to 266 s each on 16 vCPUs (AMD EPYC).", "r²SCAN relaxation, 13 runs (108 to 138 atoms): 95 to 702 s each on 8 vCPUs (AMD EPYC, Intel Xeon).", "r²SCAN single point, with a search for lower electronic states, in the DFT code, 12 runs (108 to 139 atoms): 354 to 7,110 s each on 16 vCPUs (AMD EPYC, AMD EPYC 9755, Intel Xeon).", "PBEsol stresses of the perfect crystal, for its lattice, in the DFT code (1 atoms): 4 s on 16 vCPUs (AMD EPYC).", "PBEsol single point, with a search for lower electronic states, in the DFT code, 2 runs (108 atoms): 319 to 585 s each on 8 vCPUs (AMD EPYC).", "RPBE stresses of the perfect crystal, for its lattice, in the DFT code (1 atoms): 5 s on 16 vCPUs (AMD EPYC).", "RPBE single point, with a search for lower electronic states, in the DFT code, 2 runs (108 atoms): 466 to 680 s each on 8 vCPUs (AMD EPYC, Intel Xeon).", "r²SCAN single point, with a search for lower electronic states, in the DFT code (138 atoms): 59 s on one H200.", "PBEsol single point, with a search for lower electronic states, in the DFT code, 4 runs (138 to 139 atoms): 831 to 1,347 s each on 16 vCPUs (AMD EPYC, AMD EPYC 9755, Intel Xeon).", "PBEsol single point, with a search for lower electronic states, in the DFT code, 2 runs (138 atoms): 29 to 37 s each on one H100.", "RPBE single point, with a search for lower electronic states, in the DFT code, 4 runs (138 to 139 atoms): 946 to 1,490 s each on 16 vCPUs (AMD EPYC, AMD EPYC 9755, Intel Xeon).", "RPBE single point, with a search for lower electronic states, in the DFT code (138 atoms): 28 s on one H100.", "r²SCAN relaxation (138 atoms): 17 s on one H200.", "r²SCAN relaxation, 4 runs (138 to 139 atoms): 558 to 610 s each on 16 vCPUs (AMD EPYC 9755, Intel Xeon, Intel Xeon 6975P-C).", "r²SCAN single point, with a search for lower electronic states, in the DFT code (138 atoms): 87 s on one H100.", "RPBE single point, with a search for lower electronic states, in the DFT code (138 atoms): 44 s on one H200."]}